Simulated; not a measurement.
{"formula": "Cs2Zr(BO3)2", "space_group": "R-3m", "property": "band gap under pressure", "method": {"name": "r²SCAN+rVV10, from cells of slightly less and more volume with the shape and atoms relaxed, at 0 K", "program": "dft", "known_error": "In our tests of r²SCAN on nine mostly stiff crystals without moments, the gap's dE/d ln V was on average 1.0 eV from the measured one and its dE/dP 7 meV per GPa, though a soft crystal's error per GPa can be many times that."}, "notes": ["The remaining notes are on the crystal's structure and ground state.", "The gap in r²SCAN+rVV10 is typically 20 to 30% too narrow, by our tests."], "caution": "Some of these results are doubtful; see the notes after them.", "values": {"gap_slope_with_pressure_meV_per_GPa": -13.3, "gap_slope_with_log_volume_eV": 0.5, "least_direct_gap_slope_with_log_volume_eV": 0.5, "hydrostatic_bulk_modulus_GPa": 37.3}, "structure": {"cell": {"a": 5.383, "c": 20.166}, "sites": [["Cs", "6c", 0, 0, 0.2119], ["Zr", "3a", 0, 0, 0], ["B", "6c", 0, 0, 0.3913], ["O", "18h", 0.1481, 0.8519, 0.6074]], "relaxed_in": "r²SCAN+rVV10", "starting_structure": "a calculated one, made by putting other elements into a structure from the Materials Project or the Crystallography Open Database and relaxing it with the learned potential PET-OMat"}, "ground_state": {"method": "r²SCAN+rVV10", "program": "dft", "energy_above_hull_meV_per_atom": 0, "band_gap_eV": 3.99, "magnetic_order": "none"}, "notes_on_the_results": {"notes": ["With 2% less and more volume (steps of 0.02 in ln V), and the shape and atoms relaxed, the pressure changes by +0.83 and −0.66 GPa, which is a bulk modulus of 37.3 GPa. Each 1% of volume changes a by 0.02% and c by 0.96%.", "The r²SCAN+rVV10 gap changes by −11 meV when squeezed and by +9 meV when stretched, so dE/d ln V is 0.50 eV and dE/dP is −13.3 meV per GPa.", "The gap stays direct, so the least direct gap has nearly the same slope.", "A slope of under 1 eV in the volume is within the method's error, so even its sign is unsure.", "The remaining notes are on the crystal's structure and ground state.", "The crystal's strongest bonds, judged by their lengths, formed layers before its relaxation, and now form a three-dimensional network."]}, "run_times": {"this_property": ["r²SCAN+rVV10 relaxation in a fixed cell, 5 runs (11 atoms, 245 k-points): from 4 s to 16 s (both of those: 3 steps) on 16 vCPUs, summing to 40 s.", "r²SCAN+rVV10 single point with band energies, 3 runs (11 atoms, 108 k-points, bands at 20 k-points): 12 s each on 4 vCPUs (Intel Xeon), summing to 36 s.", "Together these used 13 vCPU-minutes."]}}